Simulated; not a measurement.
{"formula": "BaGd2Te4", "space_group": "Pnma", "property": "relaxed structure and formation energy", "method": {"name": "r²SCAN+rVV10", "program": "dft"}, "notes": ["A learned potential took the relaxation's first steps, and DFT finished it. No distortion of lower symmetry was looked for, except any that an order of spins or orbitals brings, so the crystal may be unstable against one.", "The values with spin–orbit coupling rest on a further run, with no atom moved and the spins started along c. All the others leave it out.", "The hull is built from a list of measured and predicted phases of these elements, in the same method. Most of those were relaxed by a learned potential and then loosely by DFT, which in a few left the potential's cell as it was.", "A label such as Gd1 counts that element's sites, in the structure's order.", "The formation energy is relative to bcc Ba, ferromagnetic hcp Gd and trigonal Te.", "Our list of phases has no other structure of this formula, so none was compared.", "Without spin–orbit coupling, a narrow gap in r²SCAN+rVV10 of a compound of Sb, Te, Hg or Tl can be too wide as well as too narrow.", "With spin–orbit coupling a gap in r²SCAN+rVV10 is usually too narrow, so it needn't be nearer the real one than the gap without.", "r²SCAN+rVV10 can choose the wrong magnetic order, or give one to a crystal that really has none."], "caution": "Some of these results are doubtful; see the notes after them.", "structure": {"cell": {"a": 13.74, "b": 4.492, "c": 16.298}, "sites": [["Ba", "4c", 0.2396, 0.25, 0.1683], ["Gd", "4c", 0.0616, 0.25, 0.3908], ["Gd", "4c", 0.081, 0.25, 0.9031], ["Te", "4c", 0.0901, 0.25, 0.5777], ["Te", "4c", 0.2944, 0.25, 0.8355], ["Te", "4c", 0.3708, 0.25, 0.5288], ["Te", "4c", 0.4742, 0.25, 0.2838]], "relaxed_in": "r²SCAN+rVV10", "before_relaxation": {"source": "a measured one from the Crystallography Open Database", "space_group": "Pnma", "cell": {"a": 13.692, "b": 4.482, "c": 16.26}, "sites": [["Ba", "4c", 0.2397, 0.25, 0.1682], ["Gd", "4c", 0.0622, 0.25, 0.3912], ["Gd", "4c", 0.0806, 0.25, 0.9031], ["Te", "4c", 0.0903, 0.25, 0.5781], ["Te", "4c", 0.2939, 0.25, 0.8349], ["Te", "4c", 0.3701, 0.25, 0.5285], ["Te", "4c", 0.4746, 0.25, 0.2838]]}}, "values": {"formation_energy_eV_per_atom": -1.817, "energy_above_hull_meV_per_atom": 0, "cohesive_energy_eV_per_atom": 4.79, "band_gap_eV": 1.11, "gap_is_direct": true, "least_direct_gap_eV": 1.11, "density_g_per_cm3": 6.35, "volume_Å3_per_atom": 35.93, "magnetic_order": "antiferromagnetic", "kind_of_order_is_decided_in_this_method": false, "net_moment_μB_per_formula_unit": 0.0, "formation_energy_with_spin_orbit_eV_per_atom": -1.81, "band_gap_with_spin_orbit_eV": 0.92, "dimensions_of_bonding": 3, "is_polar": false, "nearest_neighbours_Å": {"Gd–Te": 3.07, "Ba–Te": 3.54}, "neighbours": {"Ba": "8 Te (2 at 3.54, 4 at 3.56 and 2 at 3.73 Å)", "Gd1 and Gd2": "6 Te at 3.07 to 3.13 Å [GdTe₆ octahedron, angles 84 to 102°]", "Te1 and Te3": "3 Gd at 3.07 to 3.11 Å and 2 Ba at 3.54 to 3.56 Å", "Te2": "3 Gd at 3.13 Å and 2 Ba at 3.56 Å", "Te4": "3 Gd (2 at 3.07 and 1 at 3.09 Å) and 2 Ba at 3.73 Å"}, "lowest_mixture_of_other_formulas": [{"formula": "Gd2Te3", "space_group": "Pnma", "share_of_atoms": 0.714, "formation_energy_eV_per_atom": -1.648, "structure_is_from": "the Materials Project"}, {"formula": "BaTe", "space_group": "Fm-3m", "share_of_atoms": 0.286, "formation_energy_eV_per_atom": -2.114, "structure_is_from": "the Materials Project"}], "energy_above_that_mixture_meV_per_atom": -36}, "measured": ["Measured at an unlisted temperature: a = 13.692 Å, b = 4.482 Å and c = 16.260 Å (Journal of Alloys and Compounds 303, 432, 2000; COD 1521655). The relaxed volume is 0.8% larger. In the measured cell, the relaxed fractional coordinates put every atom within 0.02 Å of its measured place.", "Measured: volume 35.64 Å³/atom (diffraction)."], "notes_on_the_results": {"notes": ["Through its 8 Te, Ba shares faces with 2 Ba and 2 Gd, edges with 5 Gd, and corners with 2 Ba and 8 Gd. Through its 6 Te, Gd1 shares faces with 2 Ba, edges with 4 Gd, and corners with 6 Ba and 4 Gd (Gd–Te–Gd 119 to 133°). Through its 6 Te, Gd2 shares edges with 5 Ba and 4 Gd, and corners with 2 Ba and 4 Gd (Gd–Te–Gd 119 to 133°).", "The relaxed crystal is itself among the listed phases, one from the Materials Project, and the Materials Project or the COD lists a sample in its space group.", "The magnetic order is undecided, since the lowest states are too close to rank with confidence.", "The gap depends on the order: in r²SCAN+rVV10 and on the same k-points, another state, with a net moment of 3.5 μB per formula unit, has a gap that is 0.06 eV narrower.", "The band gap is direct, at Γ.", "Its band edges weren't searched for again with spin–orbit coupling, so its gap with that may be too wide."], "on_the_method": {"known_error": "On compounds with a large volume per atom in our tests, it missed measured formation enthalpies by 0.06 eV per atom and volumes by 1.7% on average. Its competing phases and elements may have used any of our builds. Put on one zero, their energies agreed within 0.13 meV per atom in nine of ten, but about one magnetic run in fifty ended in another state."}}, "run_times": {"relaxation_and_ground_state": ["The learned potential PET-OMat, first guess at the structure, which DFT may not use (28 atoms): 6 s on 4 vCPUs (AMD EPYC).", "r²SCAN+rVV10 single point, 39 runs (spin-polarised): from 19 s (28 atoms, 24 k-points, light settings) to 55 s (28 atoms, 48 k-points) on 16 vCPUs (AMD EPYC), summing to 21 min.", "r²SCAN+rVV10 relaxation, 5 runs (28 atoms, spin-polarised): from 66 s to 1.7 min (both of those: 60 k-points, 2 steps) on 16 vCPUs (AMD EPYC), summing to 7.3 min.", "r²SCAN+rVV10 single point with band energies, 4 runs (28 atoms, spin-polarised): from 41 s (6 k-points, bands at 13 k-points) to 3.1 min (60 k-points, bands at 76 k-points) on 16 vCPUs (AMD EPYC), summing to 6.9 min.", "r²SCAN+rVV10+SOC single point with band energies (28 atoms, 6 k-points, bands at 13 k-points): 1.8 min on 16 vCPUs (AMD EPYC).", "Together these used 9.8 vCPU-hours."]}}